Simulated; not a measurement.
{"formula": "Na(H2SO4)3(HSO4)", "space_group": "P1", "property": "band gap", "method": {"name": "HSE06, without phonons or spin–orbit coupling, but for the values that name the coupling", "program": "dft"}, "notes": ["HSE06's band edges were sought on its k-mesh, at points where the ground state's bands lie at or near their edges, and where its own levels pointed to a narrower gap. So a place that symmetry doesn't fix is usually taken from those bands, and is only rough.", "Coordinates of k are in the reciprocal axes of the conventional cell."], "structure": {"cell": {"a": 5.088, "b": 7.345, "c": 8.357, "alpha": 81.47, "beta": 84.16, "gamma": 78.9}, "sites": [["Na", "1a", -0.0113, 0.0014, -0.0006], ["H", "1a", 0.07, 0.4837, 0.8181], ["H", "1a", 0.3256, 0.5546, 0.3388], ["H", "1a", 0.4074, 0.9518, 0.705], ["H", "1a", 0.566, 0.0607, 0.2837], ["H", "1a", 0.642, 0.4438, 0.6444], ["H", "1a", 0.9058, 0.5136, 0.1788], ["H", "1a", 0.9801, 0.9833, 0.4976], ["S", "1a", 0.1817, 0.2216, 0.3306], ["S", "1a", 0.4306, 0.2815, 0.8229], ["S", "1a", 0.5476, 0.7192, 0.1667], ["S", "1a", 0.7884, 0.7816, 0.6662], ["O", "1a", 0.1043, 0.1412, 0.1995], ["O", "1a", 0.0719, 0.1458, 0.4909], ["O", "1a", 0.1186, 0.4279, 0.3112], ["O", "1a", 0.2238, 0.4407, 0.8883], ["O", "1a", 0.2981, 0.1276, 0.8098], ["O", "1a", 0.3332, 0.755, 0.0622], ["O", "1a", 0.455, 0.6427, 0.3414], ["O", "1a", 0.4946, 0.1783, 0.3313], ["O", "1a", 0.4803, 0.8333, 0.6572], ["O", "1a", 0.513, 0.3565, 0.6457], ["O", "1a", 0.651, 0.2483, 0.9223], ["O", "1a", 0.6784, 0.8725, 0.1844], ["O", "1a", 0.7572, 0.5606, 0.1034], ["O", "1a", 0.8469, 0.5776, 0.6828], ["O", "1a", 0.9107, 0.8518, 0.502], ["O", "1a", 0.87, 0.8656, 0.7927]], "relaxed_in": "r²SCAN+rVV10", "starting_structure": "a guess, made by putting other elements into another crystal's structure, and relaxing or resizing it with learned potentials"}, "values": {"band_gap_eV": 7.96, "gap_type": "indirect, but nearly direct", "valence_top_at": "near k = (0.2, −0.29, 0.01)", "conduction_bottom_at": "Γ", "least_direct_gap_eV": 7.99, "least_direct_gap_at": "Γ", "band_gap_with_spin_orbit_eV": 7.96}, "ground_state": {"method": "r²SCAN+rVV10", "program": "dft", "energy_above_hull_meV_per_atom": 0, "band_gap_eV": 6.64, "magnetic_order": "none"}, "notes_on_the_results": {"notes": ["Spin–orbit coupling doesn't change the gap in r²SCAN on this structure, and so is taken not to change HSE06's."], "on_the_method": {"known_error": "In our tests on 19 crystals other than halides to which it gave over 6 eV, HSE06 missed the measured gap, mostly an edge of absorption, by 0.65 eV on average, and was usually too narrow."}}, "run_times": {"this_property": ["HSE06 single point with band energies (28 atoms, 24 k-points, bands at 5 k-points): 28 s on 16 vCPUs (AMD EPYC).", "r²SCAN single point (28 atoms, 30 k-points): 18 s on 4 vCPUs (AMD EPYC).", "r²SCAN single point (28 atoms, 144 k-points): 18 s on 16 vCPUs (AMD EPYC).", "r²SCAN single point with band energies, 2 runs (28 atoms, 30 k-points): 8 s (bands at 22 k-points) and 48 s (bands at 129 k-points) on 16 vCPUs.", "r²SCAN+SOC single point with band energies (28 atoms, 30 k-points, with a search for the band edges over many further k-points): 95 s on 16 vCPUs (AMD EPYC).", "Together these used 54 vCPU-minutes.", "Of these, the runs added for a study of the band edges with spin–orbit coupling (methods run: r²SCAN, r²SCAN+SOC) used 46 vCPU-minutes.", "A calculation may also rest on runs that weren't added for it."]}}